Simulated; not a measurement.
{"property": "hyperfine couplings of a paramagnetic defect, as ESR and ENDOR would see them", "host": "monoclinic HfO₂", "formula": "HfO2", "defect": "an interstitial Mo", "symbol": "Mo_i", "charge": -3, "spin_S": "1/2", "method": "Every coupling is calculated by DFT, and not measured, in the plane-wave PAW program VASP 6.6.1 (a patched build), with the tensors as in Szász, Hornos, Marsman and Gali (Phys. Rev. B 88, 075202). Each is under its method's name: the screened hybrid HSE06; DD-PBE0, an unscreened hybrid with a share of 1/ε∞ = 0.22 of exact exchange (with ε∞ from r²SCAN in our DFT code); the meta-GGA r²SCAN; or the GGA PBEsol. With less exact exchange a trapped carrier tends to spread further. The cell has 144 sites, on r²SCAN's lattice from our DFT code, with the Γ point alone, a cutoff of 400 eV and the PAW files Hf_sv, Mo_sv_GW and O. The starting structure and the spin came from an earlier search over sites, shapes and spins, in r²SCAN and HSE06 in our DFT code. HSE06 relaxed it at that spin, aiming at forces under 0.05 eV/Å. Each method was then made self-consistent at that one structure and spin, from HSE06's orbitals. The contact term includes VASP's perturbative term for the core's polarisation at Mo and O, which VASP finds with a GGA's potential in every method. It leaves out the frozen core's polarisation at Hf. No quadrupole coupling is given for Hf, as the field gradient there depends too much on the PAW file or on spin–orbit coupling. The calculation is scalar-relativistic, with no spin–orbit coupling, and so has no g shift and no orbital term. It has no vibrations either. Nuclear spins, moments and abundances are from EasySpin's table, after Stone (IAEA INDC(NDS)-0658 and 0650).", "lab_check": "For transition-metal guests' own nuclei, the method missed its check against 28 measured couplings: HSE06's median error in a coupling's size was 39%, with 8 within 30%. DD-PBE0's was 39%, r²SCAN's 51% and PBEsol's 48%. Even the 16 d³ and d⁵ ions of V to Fe, which have little orbital moment, were all too small in size in HSE06, by 30 to 57%. The 5 d⁷ and d⁸ ions of Co, Ni and Cu, whose orbital term is left out, were all too large, by 15 to 216%. For nuclei other than transition-metal guests' own, the method passed its check against 73 measured couplings of 45 centres: HSE06's median error in a coupling's size was 7%, with 65 within 30%. DD-PBE0's was 7%, r²SCAN's 10% and PBEsol's 19%. HSE06's median error in 16 measured quadrupole couplings' sizes was 8%, and 58 of 71 centres had the point group of their source's model. Signs weren't checked, and many of the measured values were read from abstracts or from others' tables. Another 8 measured centres have no finished calculation.", "known_error": "In tests in HSE06 on a few centres, the largest coupling of the atom with the most spin changed by up to 7% in a cell twice as large (5 centres, in SiC, AlN, Si₃N₄ and HfO₂), by up to 3% with a higher cutoff and finer grids (9 centres), and by under 1% when relaxed further (10). In the first two of those tests, weaker couplings changed by up to 11% and 6%. All of those were at the Γ point. For five more centres in smaller cells of InGaZnO₄, In₂O₃ and ZnO, three of them at a mean-value point, the higher cutoff and finer grids changed none by over 4%. In narrower gaps the spin reaches further, and the errors are larger: for Se⁺ in Si, in PBEsol, 512 sites on a mesh changed the nearest Si's coupling by about 20%, and a weaker one by over a factor of two. Each PAW file was tested on a few small radicals or free ions, against all-electron X2C in PySCF in the same functional, with the coupling's operator by our own code. Each isotope below has VASP's error in a for the worst test with s-like spin, and for the worst with pure p or d spin, whose a comes from polarisation alone, where there was such a test. Those errors are percentages of the all-electron HSE06 value, and a positive one lies on the side away from zero. With p or d spin, much of r²SCAN's and PBEsol's difference from HSE06 in a is this error in the core's treatment, so b and the atoms' spins compare the functionals more fairly. The field gradients weren't tested in that way. Quadrupole couplings of B, Zn, Ga, Ge and In may be somewhat off. Searching 47 defects again, with three times the random moves, found a state that was over 0.1 eV lower at 5 of their 154 stable charges (3%), all in oxides.", "definitions": "Couplings are for H = S·A·I, with the state's whole spin S, and include the sign of the isotope's magnetic moment. The isotropic part a is the contact term. The axial part b is half of the dipolar principal value of largest size, so an axial tensor has a + 2b along its axis and a − b across it. At g = 2, 28.0 MHz splits a line by 1 mT. Vzz is the electric field gradient's principal value of largest size, and η is |Vxx − Vyy|/|Vzz|. In the methods other than HSE06, b and Vzz are from the principal values whose axes lie nearest to HSE06's. An atom's spin is the net spin, in electrons, of all the space that is nearer to it than to any other atom, so a vacancy's is shared among its neighbours. The parts by angular momentum are those within its PAW sphere, which misses much of a diffuse orbital and can take in some of a neighbour's. Places are in Å from the defect's middle. They and the axes are in the Cartesian frame of the primitive cell below. A small v is a vacancy.", "notes": ["In the search this charge was never the lowest, at any Fermi level in the gap, so it would be seen only out of equilibrium, as after light or irradiation.", "Spin lies in the d shell of Hf and Mo. Except in high-spin d⁵ and octahedral d³, the missing orbital term can change its couplings by up to a factor of three, or even their sign."], "structure_in_HSE06": {"in_words": "One Mo lies between the sites, with 4 O at 2.10 to 2.23 Å and 6 Hf at 2.55 to 2.75 Å.", "atoms_as_element_x_y_z_spin": ["Mo 0.00 0.00 0.00 0.48", "O -0.93 -1.58 1.01 0.03", "O 1.59 0.94 -1.10 0.00", "O -1.44 1.66 0.05 0.03", "O 1.21 1.04 1.56 0.02", "Hf -2.46 -0.21 0.60 0.18", "Hf 0.51 2.57 0.16 -0.01", "Hf 0.06 -0.63 2.60 -0.03", "Hf 0.96 -0.66 -2.46 0.05", "Hf 0.59 -2.68 0.01 -0.01", "Hf 2.68 -0.26 0.56 -0.01", "O -0.71 0.54 -2.84 0.08"]}, "spin_on_all_atoms_by_element": {"HSE06": {"Hf": 0.22, "Mo": 0.48, "O": 0.29}, "DD-PBE0": {"Hf": 0.22, "Mo": 0.48, "O": 0.3}, "r²SCAN": {"Hf": 0.22, "Mo": 0.49, "O": 0.29}, "PBEsol": {"Hf": 0.23, "Mo": 0.46, "O": 0.31}}, "isotopes": {"⁹⁵Mo": {"I": "5/2", "γ/2π_MHz/T": -2.788, "Q_barn": -0.022, "natural_abundance_percent": 15.92, "tests_on_radicals": {"with pure d spin": {"all_electron_a_in_HSE06_MHz": 182, "VASP's_error_percent": {"HSE06": -7, "r²SCAN": -14, "PBEsol": -7}}}}, "¹⁷⁷Hf": {"I": "7/2", "γ/2π_MHz/T": 1.728, "Q_barn": 3.37, "natural_abundance_percent": 18.6, "tests_on_radicals": {"with pure d spin": "none", "with s-like spin": {"all_electron_a_in_HSE06_MHz": 511, "VASP's_error_percent": {"HSE06": 10, "r²SCAN": 10, "PBEsol": 12}}, "VASP's_error_in_b_in_HSE06_percent": -7}}, "¹⁷O": {"I": "5/2", "γ/2π_MHz/T": -5.774, "Q_barn": -0.0256, "natural_abundance_percent": 0.038, "tests_on_radicals": {"with s-like spin": {"all_electron_a_in_HSE06_MHz": -275, "VASP's_error_percent": {"HSE06": 3, "r²SCAN": 15, "PBEsol": 6}}, "with pure p spin": {"all_electron_a_in_HSE06_MHz": -58.8, "VASP's_error_percent": {"HSE06": 5, "r²SCAN": 69, "PBEsol": 19}}, "VASP's_error_in_b_in_HSE06_percent": 2}}}, "about_the_shells": "No symmetry was imposed on the runs. The approximate point group has those of the crystal's operations that keep the nearby atoms within 0.07 Å (0.2 Å in a flexible network, if its bonds match), and the main spins and their couplings within 15%, in HSE06 or on a mesh if one was run. Spins and tensors are averaged over it, since the supercell and its k-point often have less symmetry than the defect. Where they split like nuclei by more than that, the group found is too low. A shell is the nuclei of one element that lie about as far from the defect's middle and whose principal values match within about 5% of the largest, by symmetry or by chance. Its values are their mean, and its place, neighbours and axis are those of one of them. Only the defect's own atoms, those with the most spin and the most strongly coupled are given, and none that lies nearly as close to the defect's image in the next cell. The values are for one frozen structure, whose spin can be gathered on fewer atoms than ESR finds. A real centre that hops or tunnels between like distortions shows their average, and one on another of the host's sites may differ.", "approximate_point_group": "C1", "shells": [{"nucleus": "⁹⁵Mo", "count": 1, "role": "the defect's own and the one with the most spin in HSE06", "place_Å": "0.00 0.00 0.00", "neighbours": "4 O at 2.10 to 2.23 Å and 6 Hf at 2.55 to 2.75 Å", "spin_on_each_atom": {"HSE06": 0.482, "DD-PBE0": 0.479, "r²SCAN": 0.494, "PBEsol": 0.464}, "spin_in_its_sphere_in_HSE06": {"s": 0.012, "p": 0.013, "d": 0.289, "f": 0.001}, "isotropic_a_MHz": {"HSE06": -170, "DD-PBE0": -167, "r²SCAN": -170, "PBEsol": -158}, "core's_part_of_a_in_HSE06_MHz": 5.29, "axial_b_MHz": {"HSE06": -18.6, "DD-PBE0": -18.8, "r²SCAN": -17.2, "PBEsol": -19.2}, "principal_values_in_HSE06_MHz": [-207, -159, -144], "axis_of_b_in_HSE06": "0.51 0.34 0.79", "quadrupole_coupling_eQVzz/h_MHz": {"HSE06": -8.2, "DD-PBE0": -8.18, "r²SCAN": -7.89, "PBEsol": -7.94}, "η_in_HSE06": 0.87}, {"nucleus": "¹⁷⁷Hf", "count": 1, "place_Å": "-2.46 -0.21 0.60", "from_the_nearest_atom_with_the_most_spin_Å": 2.55, "neighbours": "7 O at 2.10 to 2.28 Å and 1 Mo at 2.55 Å", "spin_on_each_atom": {"HSE06": 0.175, "DD-PBE0": 0.173, "r²SCAN": 0.164, "PBEsol": 0.15}, "spin_in_its_sphere_in_HSE06": {"s": 0.002, "p": 0.004, "d": 0.123}, "isotropic_a_MHz": {"HSE06": 41.0, "DD-PBE0": 40.4, "r²SCAN": 38.2, "PBEsol": 32.6}, "axial_b_MHz": {"HSE06": 6.29, "DD-PBE0": 6.35, "r²SCAN": 5.65, "PBEsol": 5.84}, "principal_values_in_HSE06_MHz": [53.6, 38.1, 31.4], "axis_of_b_in_HSE06": "-0.55 0.11 0.83"}, {"nucleus": "¹⁷O", "count": 1, "place_Å": "1.21 1.04 1.56", "from_the_nearest_atom_with_the_most_spin_Å": 2.23, "neighbours": "4 Hf at 2.17 to 2.28 Å and 1 Mo at 2.23 Å", "spin_on_each_atom": {"HSE06": 0.023, "DD-PBE0": 0.024, "r²SCAN": 0.029, "PBEsol": 0.034}, "spin_in_its_sphere_in_HSE06": {"s": 0.005, "p": 0.015}, "isotropic_a_MHz": {"HSE06": -43.2, "DD-PBE0": -43.5, "r²SCAN": -48.9, "PBEsol": -50.0}, "core's_part_of_a_in_HSE06_MHz": 1.88, "axial_b_MHz": {"HSE06": -3.34, "DD-PBE0": -3.42, "r²SCAN": -4.14, "PBEsol": -4.25}, "principal_values_in_HSE06_MHz": [-49.9, -40.3, -39.5], "axis_of_b_in_HSE06": "0.61 0.40 0.69", "quadrupole_coupling_eQVzz/h_MHz": {"HSE06": -1.57, "DD-PBE0": -1.57, "r²SCAN": -1.42, "PBEsol": -1.61}, "η_in_HSE06": 0.37}, {"nucleus": "¹⁷O", "count": 1, "place_Å": "-0.71 0.54 -2.84", "from_the_nearest_atom_with_the_most_spin_Å": 2.97, "neighbours": "3 Hf at 2.05 to 2.10 Å", "spin_on_each_atom": {"HSE06": 0.079, "DD-PBE0": 0.078, "r²SCAN": 0.074, "PBEsol": 0.071}, "spin_in_its_sphere_in_HSE06": {"s": 0.004, "p": 0.032}, "isotropic_a_MHz": {"HSE06": -33.3, "DD-PBE0": -32.9, "r²SCAN": -33.8, "PBEsol": -27.2}, "core's_part_of_a_in_HSE06_MHz": 5.17, "axial_b_MHz": {"HSE06": -6.86, "DD-PBE0": -6.88, "r²SCAN": -6.89, "PBEsol": -6.19}, "principal_values_in_HSE06_MHz": [-47.0, -26.6, -26.4], "axis_of_b_in_HSE06": "-0.24 -0.40 0.89", "quadrupole_coupling_eQVzz/h_MHz": {"HSE06": 0.97, "DD-PBE0": 0.93, "r²SCAN": 0.76, "PBEsol": 0.72}, "η_in_HSE06": 0.74}, {"nucleus": "¹⁷⁷Hf", "count": 1, "place_Å": "0.96 -0.66 -2.47", "from_the_nearest_atom_with_the_most_spin_Å": 2.73, "neighbours": "7 O at 2.06 to 2.34 Å and 1 Mo at 2.73 Å", "spin_on_each_atom": {"HSE06": 0.053, "DD-PBE0": 0.052, "r²SCAN": 0.052, "PBEsol": 0.044}, "spin_in_its_sphere_in_HSE06": {"s": 0.001, "p": 0.002, "d": 0.036}, "isotropic_a_MHz": {"HSE06": 35.9, "DD-PBE0": 35.7, "r²SCAN": 36.1, "PBEsol": 30.5}, "axial_b_MHz": {"HSE06": 2.85, "DD-PBE0": 2.88, "r²SCAN": 2.76, "PBEsol": 2.61}, "principal_values_in_HSE06_MHz": [41.6, 33.6, 32.5], "axis_of_b_in_HSE06": "-0.56 0.19 0.81"}, {"nucleus": "¹⁷O", "count": 1, "place_Å": "-0.09 -2.37 -1.99", "from_the_nearest_atom_with_the_most_spin_Å": 3.1, "neighbours": "3 Hf at 2.01 to 2.14 Å", "spin_on_each_atom": {"HSE06": 0.054, "DD-PBE0": 0.054, "r²SCAN": 0.054, "PBEsol": 0.053}, "spin_in_its_sphere_in_HSE06": {"s": 0.002, "p": 0.025}, "isotropic_a_MHz": {"HSE06": -19.0, "DD-PBE0": -18.8, "r²SCAN": -20.9, "PBEsol": -17.0}, "core's_part_of_a_in_HSE06_MHz": 4.21, "axial_b_MHz": {"HSE06": -5.45, "DD-PBE0": -5.45, "r²SCAN": -5.85, "PBEsol": -5.26}, "principal_values_in_HSE06_MHz": [-29.9, -13.6, -13.5], "axis_of_b_in_HSE06": "-0.33 0.70 0.63", "quadrupole_coupling_eQVzz/h_MHz": {"HSE06": 1.13, "DD-PBE0": 1.09, "r²SCAN": 0.93, "PBEsol": 0.77}, "η_in_HSE06": 0.83}, {"nucleus": "¹⁷O", "count": 1, "place_Å": "-3.09 -1.71 -0.87", "from_the_nearest_atom_with_the_most_spin_Å": 3.63, "neighbours": "4 Hf at 2.11 to 2.25 Å", "spin_on_each_atom": {"HSE06": 0.042, "DD-PBE0": 0.042, "r²SCAN": 0.04, "PBEsol": 0.038}, "spin_in_its_sphere_in_HSE06": {"s": 0.001, "p": 0.009}, "isotropic_a_MHz": {"HSE06": -9.07, "DD-PBE0": -9.01, "r²SCAN": -11.0, "PBEsol": -7.12}, "core's_part_of_a_in_HSE06_MHz": 1.52, "axial_b_MHz": {"HSE06": -2.53, "DD-PBE0": -2.55, "r²SCAN": -2.59, "PBEsol": -2.31}, "principal_values_in_HSE06_MHz": [-14.1, -6.61, -6.46], "axis_of_b_in_HSE06": "0.89 0.20 -0.40", "quadrupole_coupling_eQVzz/h_MHz": {"HSE06": -0.96, "DD-PBE0": -0.96, "r²SCAN": -0.92, "PBEsol": -0.88}, "η_in_HSE06": 0.33}, {"nucleus": "¹⁷⁷Hf", "count": 1, "place_Å": "2.32 1.96 3.18", "from_the_nearest_atom_with_the_most_spin_Å": 4.4, "neighbours": "7 O at 2.04 to 2.25 Å", "spin_on_each_atom": {"HSE06": 0.008, "DD-PBE0": 0.008, "r²SCAN": 0.01, "PBEsol": 0.011}, "spin_in_its_sphere_in_HSE06": {"d": 0.007}, "isotropic_a_MHz": {"HSE06": 11.8, "DD-PBE0": 12.1, "r²SCAN": 12.7, "PBEsol": 15.7}, "axial_b_MHz": {"HSE06": 0.65, "DD-PBE0": 0.67, "r²SCAN": 0.7, "PBEsol": 0.9}, "principal_values_in_HSE06_MHz": [13.1, 11.3, 11.0], "axis_of_b_in_HSE06": "0.55 0.28 0.79"}], "agreement_between_methods": {"about": "Each is against HSE06. The overlap is 1 − Σ|s − s′|/Σ(|s| + |s′|) over all atoms, and is 1 where their spins are the same. The counts and the mean are over the shells above that have a principal value of 5 MHz or more in HSE06, and the mean is of the changes' sizes, in the principal value whose axis lies nearest to that of HSE06's largest. DD-PBE0 has nearly HSE06's share of exact exchange in this host, so their agreement is little test.", "DD-PBE0": {"overlap_of_the_atoms'_spins": 0.99, "shells_with_the_same_sign_of_a": "8 of 8", "same_strongest_shell": true, "mean_change_in_the_largest_principal_value_percent": 1}, "r²SCAN": {"overlap_of_the_atoms'_spins": 0.97, "shells_with_the_same_sign_of_a": "8 of 8", "same_strongest_shell": true, "mean_change_in_the_largest_principal_value_percent": 7}, "PBEsol": {"overlap_of_the_atoms'_spins": 0.94, "shells_with_the_same_sign_of_a": "8 of 8", "same_strongest_shell": true, "mean_change_in_the_largest_principal_value_percent": 16}}, "host_crystal": {"space_group": "P2_1/c", "primitive_cell_Å": ["5.1136 0.0000 -0.0068", "0.0000 5.1816 0.0000", "-0.8647 0.0000 5.2237"], "supercell_matrix": [[-1, 2, -1], [1, 2, 1], [2, -1, -1]], "nearest_image_Å": 12.4}, "run_times": ["a rough start in PBEsol or PBEsol+U, an HSE06 relaxation, and the couplings in HSE06 and then in the three other methods, in VASP (145 atoms): 12,621 s on 16 vCPUs (AMD EPYC)."]}